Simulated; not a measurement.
{"formula": "Sc2ZnSi", "space_group": "P2_1/m", "property": "magnetic ground state among collinear orders", "method": {"name": "r²SCAN", "program": "dft", "known_error": "On metals with no moment on V to Ni or in an f shell in our tests, it told rightly whether a magnet has a net moment or is an antiferromagnet in 4 of 7, gave moments to 7 of 18 that have no magnetic order, and made weak magnets' moments several times too large. Its competing phases and elements may have used any of our builds. Put on one zero, their energies agreed within 0.13 meV per atom in nine of ten, but about one magnetic run in fifty ended in another state."}, "notes": ["The moments are spins alone, and a site's is that within a sphere whose radius is about 0.4 of its atom's shortest bond.", "A label such as Sc1 counts that element's sites, in the structure's order.", "The polarisation is averaged over about 0.1 eV."], "caution": "Some of these results are doubtful; see the notes after them.", "values": {"magnetic_order": "ferromagnetic", "kind_of_order_is_decided_in_this_method": false, "net_moment_μB_per_formula_unit": 0.45, "magnetisation_T": 0.069, "site_moments_μB": {"Sc1": 0.1, "Sc2": 0.12}, "spin_polarisation_at_fermi_level_percent": 21, "list_of_orders": [{"order": "parallel spins", "energy_meV_per_magnetic_atom": 0}, {"order": "no moments", "energy_meV_per_magnetic_atom": 3.0}]}, "structure": {"cell": {"a": 5.405, "b": 3.847, "c": 7.735, "beta": 109.2}, "sites": [["Sc", "2e", 0.2056, 0.25, 0.4267], ["Sc", "2e", 0.7168, 0.25, 0.9316], ["Zn", "2e", 0.6318, 0.25, 0.2886], ["Si", "2e", 0.1403, 0.25, 0.7885]], "relaxed_in": "r²SCAN", "starting_structure": "a calculated one from the Alexandria database"}, "ground_state": {"method": "r²SCAN", "program": "dft", "energy_above_hull_meV_per_atom": 65}, "notes_on_the_results": {"notes": ["By their coarse meshes of k-points, the list's energies can be several meV off.", "The magnetic order is undecided, since the lowest states are too close to rank with confidence. One of them has no moments, and the values are for another. DFT often gives a metal weak moments that the real one lacks, so this one's may not be real.", "This is the lowest state found from seven collinear starts. The list's distances and energies, per Sc, are from rougher runs with fewer k-points, on the structure relaxed from parallel spins. With the two compared states relaxed and with the full k-points, the best other state lies 3.3 meV per Sc higher."]}}